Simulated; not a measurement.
{"formula": "Cs3AgPb2Br9", "space_group": "P-3m1", "property": "Bader charges", "method": {"name": "r²SCAN+rVV10, with Bader's analysis of the density", "program": "our DFT code", "known_error": "In our tests on over 100 crystals, our DFT code's and VASP's mean charges of an element differed by 0.01 e in the median, and by about 0.3 e at most, in perchlorates, where our DFT code's match a calculation with all the electrons."}, "notes": ["A Bader charge is not an oxidation state: in a salt it's usually smaller, and in an alloy it also counts how the atoms share the space.", "Our own script averages the atoms' charges, and gives any maximum of the density on a bond between two like atoms of a non-metal or metalloid to those atoms.", "Electrons between the atoms, as in an electride, count as an atom's unless the density has a maximum there.", "The values leave out spin–orbit coupling."], "caution": "The crystal's structure or ground state is in some doubt; see the notes after the results.", "values": {"mean_charges_e": {"Cs": 0.88, "Ag": 0.61, "Pb": 1.19, "Br": -0.63}, "mean_basin_volumes_Å3": {"Cs": 42.1, "Ag": 17.8, "Pb": 22.7, "Br": 39.8}}, "structure": {"cell": {"a": 8.027, "c": 9.845}, "sites": [["Cs", "1a", 0, 0, 0], ["Cs", "2d", "1/3", "2/3", 0.3375], ["Ag", "1b", 0, 0, 0.5], ["Pb", "2d", "1/3", "2/3", 0.8179], ["Br", "3e", 0.5, 0, 0], ["Br", "6i", 0.1606, 0.8394, 0.6597]], "relaxed_in": "r²SCAN+rVV10", "starting_structure": "a calculated one from the Alexandria database"}, "ground_state": {"method": "r²SCAN+rVV10", "program": "our DFT code", "energy_above_hull_meV_per_atom": 27, "magnetic_order": "none"}, "notes_on_the_results": {"notes": ["The remaining notes are on the crystal's structure and ground state.", "The ground state's Fermi level lies about 0.3 eV below a gap of about 2.4 eV, with 1 hole between them for every 15 atoms.", "In our runs, under 1% of the halogen-rich crystals that began from a measured structure were metals without moments. So the real crystal may distort, split its valences or take moments, and have a gap, though HSE06 seldom opened one in such a metal's own structure."]}, "run_times": {"this_property": ["Our DFT code, r²SCAN+rVV10 single point with Bader charges (15 atoms, 144 k-points): 14 s on 16 vCPUs (AMD EPYC)."]}}